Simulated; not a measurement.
{"formula": "CaAu2Zn5", "space_group": "Immm", "property": "Bader charges", "method": {"name": "r²SCAN, with Bader's analysis of the density", "program": "our DFT code", "known_error": "In our tests on over 100 crystals, our DFT code's and VASP's mean charges of an element differed by 0.01 e in the median, and by about 0.3 e at most, in perchlorates, where our DFT code's match a calculation with all the electrons."}, "notes": ["Sites are numbered by element in the order of the structure's list, and are given only where an element's atoms differ by 0.05 e or more.", "A Bader charge is not an oxidation state: in a salt it's usually smaller, and in an alloy it also counts how the atoms share the space.", "Our own script averages the atoms' charges, and gives any maximum of the density on a bond between two like atoms of a non-metal or metalloid to those atoms.", "Electrons between the atoms, as in an electride, count as an atom's unless the density has a maximum there.", "The values leave out spin–orbit coupling."], "structure": {"cell": {"a": 3.814, "b": 7.46, "c": 10.151}, "sites": [["Ca", "2a", 0, 0, 0], ["Au", "4j", 0.5, 0, 0.2432], ["Zn", "2d", 0.5, 0, 0.5], ["Zn", "8l", 0, 0.1903, 0.3679]], "relaxed_in": "r²SCAN", "starting_structure": "a calculated one from the Alexandria database"}, "values": {"mean_charges_e": {"Ca": 1.43, "Au": -1.11, "Zn": 0.16}, "charges_of_unlike_sites_e": {"Zn1": 0.11, "Zn2": 0.17}, "mean_basin_volumes_Å3": {"Ca": 14.2, "Au": 25.5, "Zn": 15.8}}, "ground_state": {"method": "r²SCAN", "program": "our DFT code", "energy_above_hull_meV_per_atom": 56, "magnetic_order": "none"}, "run_times": {"this_property": ["Our DFT code, r²SCAN single point with Bader charges (8 atoms, 640 k-points): 19 s on 4 vCPUs (AMD EPYC)."]}}